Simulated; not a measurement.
{"formula": "La3Y2Ir2", "space_group": "C2/m", "property": "Mössbauer parameters", "of": {"nucleus": "193Ir"}, "method": {"name": "r²SCAN", "program": "dft", "known_error": "These runs use's own PAW data, which differ from the ground state's."}, "notes": ["Spin–orbit coupling is left out, which can move the gradients at and beside Ir. In our tests it moved some heavy elements' by next to nothing, and Bi's in Bi₂Se₃ by over half."], "structure": {"cell": {"a": 12.491, "b": 3.965, "c": 9.164, "beta": 115.52}, "sites": [["La", "2a", 0, 0, 0], ["La", "4i", 0.1138, 0, 0.4235], ["Y", "4i", 0.3213, 0, 0.1867], ["Ir", "4i", 0.3151, 0, 0.755]], "relaxed_in": "r²SCAN", "starting_structure": "a calculated one from the Alexandria database"}, "values": {"sites": {"Ir": {"isomer_shift_mm_per_s": 2.85, "quadrupole_splitting_mm_per_s": 2.31, "Vzz_1e21_V_per_m2": 14.4, "asymmetry": 0.48, "Vzz_axis": "along b"}}}, "ground_state": {"method": "r²SCAN", "program": "dft", "energy_above_hull_meV_per_atom": 57, "magnetic_order": "none"}, "notes_on_the_results": {"notes": ["The parameters are for atoms at rest. Velocities are for the γ ray of 73 keV. The splitting has the sign of eQVzz, for the ground level's tabulated quadrupole moment Q of +751 mb (Stone, IAEA, INDC(NDS)-0833, 2021).", "By Löwdin's projections in the DFT code, Ir's d orbitals hold 8.09 electrons, and dxy + dx²−y² − (dxz + dyz)/2 − dz² is −0.03, with z along the axis of Vzz. These counts move charge from anions to cations, so they compare only between sites with like neighbours, and to about 0.03 electron. A positive imbalance makes Vzz more positive, but uneven p orbitals, which aren't counted, often outweigh it.", "The isomer shift is against Ir metal, from the density at the nucleus by a straight line that is fitted to the measured shifts of 7 sites. So few sites make the known error itself unsure, and five of them are complex ions, which we calculated in salts of our own choice."]}, "run_times": {"this_property": ["r²SCAN single point with electric field gradients (7 atoms, 2,100 k-points): 2.7 min on 16 vCPUs (Intel Xeon).", "r²SCAN single point with electric field gradients on a coarser k-mesh as a check (7 atoms, 972 k-points): 2.2 min on 4 vCPUs (Intel Xeon).", "r²SCAN single point (7 atoms, 432 k-points): 14 s on 16 vCPUs (AMD EPYC).", "Together these used 56 vCPU-minutes."]}}